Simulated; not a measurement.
{"material": "amorphous Ta₀.₈La₀.₂O₂.₃ on GaN", "family": "amorphous insulators on GaN and silicon carbide", "design": {"channel": "GaN", "host": "Ta", "guest": "La", "share": 0.2, "nitrogen": 0}, "what": "one cell of amorphous Ta₀.₈La₀.₂O₂.₃", "formula": "La6Ta24O69", "method": "Quenched from the melt with the learned potential PET-MAD, which also gave the vibrations, and relaxed with its cell in r²SCAN (our DFT code). The gap with vibrations is from one snapshot, so its difference from the gap at rest is noisy. A gap is at Γ. It passes over one filled level for every 20 anions, and up to as many empty ones that are spread over fewer than ten atoms. The optical permittivity is from r²SCAN in VASP.", "check_against_measurements": {"summary": "Barriers for holes were compared with 18 photoemission values from three groups, mostly of simple oxides on GaN. A change of insulator within one group's values was 0.63 eV off, against 1.03 eV for predicting no change, but among the metal oxides alone it was hardly better than predicting no change. Barriers for electrons failed the same check (1.6 eV off, no better than no change), and oxynitrides, the interface's own dipole and the other properties are unchecked.", "properties": {"barrier for holes": {"bar": "missed, with an error in a change of 0.63 eV, where 0.5 was allowed and predicting no change gives 1.03", "least_change_taken_as_resolved": "0.65 eV"}}, "failed": {"barrier for electrons": "an error in a change of 1.63 eV, against a bar of 0.50 and 1.60 for predicting no change"}}, "known_limit": "Against 12 measured cases on GaN and SiC, ten of this method's conduction edges were within about 0.8 eV, as often high as low. MgO's was about 3 eV too low, and that of an oxide of Al and Ti 1.5 eV too high. So a change in the barrier for electrons between insulators was no better than predicting none.", "caveats": ["By our own rule, a cell is partly crystallised if its cations' strongest Bragg peak is over half a perfect crystal's. Glassy ones have 0.15 to 0.4 of it, and some lie between.", "The hybrid's gaps of these glasses can miss those of real films by about 2 eV either way. Silica's is 9.9 eV against a measured 8.9 (Afanas'ev and Stesmans, 2000), and MgO's barriers on GaN are 2.3 eV for holes and 0.1 for electrons, against a measured 1.2 and 2.8 (Supardan and colleagues, 2019)."], "quench_ps": 14.4, "partly_crystallised": false, "density_g_cm3": 7.257, "optical_permittivity_zz": 4.268, "gap_ev": {"r2scan": 4.028, "hse06": 5.091, "dielectric_dependent_pbe0": 5.716, "dielectric_dependent_pbe0_with_vibrations": 5.325}, "cations": {"La": {"anions_around": 7.667, "median_bond_angstrom": 2.496}, "Ta": {"anions_around": 5.542, "median_bond_angstrom": 1.967}}, "largest_force_left_ev_angstrom": 0.026, "structure_from_learned_potential": {"lattice_angstrom": [[11.316, 0.0, 0.0], [0.0, 11.316, 0.0], [0.0, 0.0, 11.316]], "sites_fractional": [["O", 0.5844, 0.9844, 0.1939], ["Ta", 0.4658, 0.9771, 0.8487], ["Ta", 0.4941, 0.1084, 0.5671], ["O", 0.8617, 0.4078, 0.889], ["O", 0.9209, 0.72, 0.549], ["O", 0.7861, 0.8525, 0.2595], ["O", 0.3394, 0.2225, 0.2913], ["La", 0.0091, 0.2888, 0.7722], ["O", 0.1885, 0.1665, 0.0417], ["O", 0.299, 0.6638, 0.0399], ["Ta", 0.3519, 0.6731, 0.5618], ["O", 0.6508, 0.4158, 0.4697], ["O", 0.2805, 0.5625, 0.8447], ["O", 0.8382, 0.3102, 0.15], ["O", 0.9914, 0.4068, 0.3098], ["Ta", 0.2085, 0.5156, 0.0196], ["O", 0.0506, 0.5222, 0.5051], ["O", 0.8844, 0.1208, 0.8632], ["Ta", 0.2494, 0.2506, 0.4615], ["O", 0.6355, 0.1983, 0.5752], ["O", 0.5561, 0.2541, 0.1495], ["Ta", 0.8548, 0.7494, 0.3911], ["O", 0.0873, 0.6437, 0.9787], ["O", 0.3086, 0.3781, 0.025], ["Ta", 0.8915, 0.9948, 0.2603], ["O", 0.6182, 0.7744, 0.0619], ["O", 0.4809, 0.4197, 0.3052], ["O", 0.005, 0.4974, 0.7351], ["Ta", 0.2967, 0.2346, 0.9269], ["O", 0.488, 0.1011, 0.7333], ["Ta", 0.6865, 0.9262, 0.0736], ["O", 0.0744, 0.9447, 0.8003], ["O", 0.7058, 0.7567, 0.4654], ["O", 0.73, 0.517, 0.6902], ["O", 0.1345, 0.168, 0.3828], ["O", 0.838, 0.8904, 0.9731], ["O", 0.7028, 0.4947, 0.2366], ["Ta", 0.7048, 0.4844, 0.859], ["O", 0.5418, 0.9525, 0.5576], ["O", 0.1887, 0.6955, 0.6299], ["O", 0.1572, 0.5175, 0.1793], ["Ta", 0.9081, 0.959, 0.8397], ["La", 0.9631, 0.2396, 0.4582], ["O", 0.0348, 0.1186, 0.6425], ["O", 0.2076, 0.9412, 0.2933], ["Ta", 0.1228, 0.5146, 0.3475], ["Ta", 0.173, 0.0406, 0.6807], ["O", 0.6748, 0.3181, 0.796], ["Ta", 0.9616, 0.5644, 0.8989], ["O", 0.1424, 0.3062, 0.5705], ["O", 0.6206, 0.0216, 0.9585], ["Ta", 0.6955, 0.3499, 0.6285], ["O", 0.3009, 0.1092, 0.5697], ["O", 0.6547, 0.4123, 0.0122], ["Ta", 0.4865, 0.441, 0.474], ["O", 0.1585, 0.681, 0.3715], ["O", 0.3721, 0.3398, 0.8078], ["O", 0.5698, 0.8718, 0.7882], ["O", 0.5, 0.0808, 0.3838], ["O", 0.8482, 0.085, 0.3829], ["Ta", 0.5686, 0.4331, 0.1636], ["Ta", 0.1685, 0.8466, 0.4137], ["O", 0.4082, 0.8551, 0.9662], ["Ta", 0.4596, 0.1368, 0.2319], ["O", 0.1967, 0.1758, 0.8015], ["La", 0.6887, 0.7488, 0.6857], ["O", 0.8195, 0.9044, 0.7183], ["Ta", 0.4494, 0.731, 0.0803], ["La", 0.7372, 0.218, 0.9921], ["O", 0.414, 0.1285, 0.9472], ["La", 0.2107, 0.7836, 0.8734], ["Ta", 0.1895, 0.0261, 0.1353], ["Ta", 0.0345, 0.6293, 0.6346], ["O", 0.5288, 0.4291, 0.6458], ["O", 0.7963, 0.6264, 0.8809], ["O", 0.1632, 0.9085, 0.0342], ["O", 0.4937, 0.5646, 0.1044], ["Ta", 0.408, 0.4916, 0.7622], ["O", 0.3103, 0.9509, 0.7715], ["O", 0.2461, 0.4203, 0.3911], ["Ta", 0.8661, 0.4601, 0.2013], ["O", 0.9086, 0.5427, 0.0712], ["O", 0.0881, 0.4281, 0.9357], ["O", 0.3317, 0.8162, 0.4669], ["O", 0.0306, 0.052, 0.1954], ["La", 0.5445, 0.8673, 0.3702], ["O", 0.8932, 0.6138, 0.3152], ["O", 0.4662, 0.614, 0.4509], ["O", 0.446, 0.6926, 0.6877], ["O", 0.5422, 0.5453, 0.8509], ["O", 0.9861, 0.8656, 0.363], ["O", 0.3595, 0.0318, 0.1526], ["O", 0.4232, 0.2822, 0.501], ["O", 0.9966, 0.705, 0.7872], ["O", 0.334, 0.5042, 0.5971], ["O", 0.8577, 0.316, 0.6174], ["O", 0.7983, 0.0534, 0.1329], ["O", 0.4234, 0.7811, 0.2272], ["O", 0.1395, 0.9251, 0.5571]]}, "structure_after_r2scan": {"lattice_angstrom": [[11.311, 0.218, 0.186], [0.218, 11.104, -0.001], [0.186, -0.001, 11.448]], "sites_fractional": [["O", 0.5905, 0.9793, 0.2004], ["Ta", 0.4752, 0.9701, 0.8499], ["Ta", 0.5071, 0.1047, 0.5688], ["O", 0.8577, 0.4168, 0.8795], ["O", 0.9179, 0.734, 0.5347], ["O", 0.8051, 0.8481, 0.2364], ["O", 0.3505, 0.2334, 0.295], ["La", 0.0135, 0.2948, 0.7734], ["O", 0.186, 0.1773, 0.0472], ["O", 0.2934, 0.6605, 0.045], ["Ta", 0.3385, 0.6743, 0.5675], ["O", 0.6607, 0.4198, 0.4771], ["O", 0.2673, 0.5572, 0.8493], ["O", 0.8587, 0.3023, 0.1222], ["O", 0.9873, 0.3864, 0.3139], ["Ta", 0.1922, 0.5176, 0.0193], ["O", 0.0284, 0.5194, 0.5073], ["O", 0.8971, 0.1211, 0.869], ["Ta", 0.2598, 0.2561, 0.4655], ["O", 0.643, 0.1992, 0.5772], ["O", 0.5658, 0.2484, 0.1577], ["Ta", 0.8645, 0.7503, 0.374], ["O", 0.0753, 0.655, 0.9555], ["O", 0.3031, 0.3844, 0.0227], ["Ta", 0.8889, 0.0049, 0.25], ["O", 0.6149, 0.7682, 0.0715], ["O", 0.489, 0.4284, 0.3158], ["O", 0.0255, 0.507, 0.745], ["Ta", 0.2929, 0.2366, 0.9273], ["O", 0.4994, 0.0927, 0.7326], ["Ta", 0.6924, 0.9139, 0.0748], ["O", 0.0825, 0.9301, 0.7921], ["O", 0.712, 0.753, 0.4411], ["O", 0.7268, 0.5243, 0.696], ["O", 0.1562, 0.1578, 0.3948], ["O", 0.8385, 0.886, 0.9617], ["O", 0.7172, 0.4763, 0.2399], ["Ta", 0.6908, 0.4928, 0.8622], ["O", 0.5679, 0.9466, 0.556], ["O", 0.1707, 0.6997, 0.6313], ["O", 0.1327, 0.5219, 0.1787], ["Ta", 0.916, 0.9582, 0.8325], ["La", 0.9735, 0.2165, 0.466], ["O", 0.0395, 0.1189, 0.6527], ["O", 0.2076, 0.9329, 0.2842], ["Ta", 0.1018, 0.5151, 0.3475], ["Ta", 0.1849, 0.04, 0.6824], ["O", 0.6763, 0.3181, 0.798], ["Ta", 0.9435, 0.5716, 0.8981], ["O", 0.1473, 0.3073, 0.5751], ["O", 0.6166, 0.0076, 0.9614], ["Ta", 0.7014, 0.3512, 0.6341], ["O", 0.3137, 0.1093, 0.5795], ["O", 0.6535, 0.4104, 0.0141], ["Ta", 0.497, 0.4463, 0.481], ["O", 0.1509, 0.6802, 0.3813], ["O", 0.3661, 0.3363, 0.803], ["O", 0.5759, 0.8579, 0.7827], ["O", 0.4887, 0.0698, 0.3904], ["O", 0.8348, 0.097, 0.3702], ["Ta", 0.5787, 0.4261, 0.1722], ["Ta", 0.1624, 0.8504, 0.4107], ["O", 0.412, 0.8475, 0.9634], ["Ta", 0.4648, 0.1308, 0.2369], ["O", 0.1963, 0.1718, 0.8069], ["La", 0.7208, 0.7682, 0.6651], ["O", 0.8235, 0.9362, 0.7091], ["Ta", 0.4442, 0.7238, 0.0837], ["La", 0.7349, 0.2122, 0.983], ["O", 0.4129, 0.1277, 0.9448], ["La", 0.2282, 0.7827, 0.8742], ["Ta", 0.1907, 0.0335, 0.137], ["Ta", 0.0217, 0.6313, 0.6318], ["O", 0.5302, 0.4306, 0.652], ["O", 0.7714, 0.6294, 0.9041], ["O", 0.1667, 0.9198, 0.0323], ["O", 0.4965, 0.5599, 0.1166], ["Ta", 0.399, 0.4923, 0.7625], ["O", 0.3185, 0.9513, 0.772], ["O", 0.2294, 0.4205, 0.3882], ["Ta", 0.8793, 0.4445, 0.192], ["O", 0.9052, 0.5469, 0.0692], ["O", 0.0784, 0.4262, 0.9442], ["O", 0.3262, 0.8144, 0.4663], ["O", 0.0315, 0.0687, 0.204], ["La", 0.534, 0.853, 0.3727], ["O", 0.9191, 0.6081, 0.3072], ["O", 0.4777, 0.6247, 0.4713], ["O", 0.4042, 0.695, 0.7064], ["O", 0.5237, 0.5428, 0.8583], ["O", 0.9849, 0.8779, 0.3587], ["O", 0.3608, 0.0383, 0.1545], ["O", 0.4318, 0.285, 0.504], ["O", 0.9294, 0.7051, 0.7657], ["O", 0.3317, 0.5021, 0.594], ["O", 0.8641, 0.3167, 0.6184], ["O", 0.7969, 0.0536, 0.1218], ["O", 0.4129, 0.7811, 0.2264], ["O", 0.1433, 0.9371, 0.5509]]}, "run_times": ["r²SCAN and HSE06 on the channel's crystal in our DFT code (4 atoms): 11 s on 16 vCPUs (Intel Xeon).", "melt, quench and vibrations of the glass with PET-MAD, 6 runs (99 atoms): 1,501 to 2,446 s each on 4 vCPUs (AMD EPYC).", "r²SCAN relaxation of the glass in our DFT code, 6 runs (99 atoms): 170 to 598 s each on 16 vCPUs (AMD EPYC, Intel Xeon).", "levels of the glass in our DFT code, once with HSE06 and twice with dielectric-dependent PBE0, 6 runs (99 atoms): 294 to 474 s each on 16 vCPUs (AMD EPYC, Intel Xeon).", "melt and quench of the insulator on the channel with PET-MAD, 10 runs (276 atoms): 881 to 4,053 s each on 16 vCPUs (AMD EPYC, Intel Xeon).", "r²SCAN relaxation of the stack in our DFT code, 10 runs (366 atoms): 393 to 1,112 s each on 16 vCPUs (AMD EPYC, Intel Xeon)."]}